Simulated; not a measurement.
{"formula": "YAuTe2", "space_group": "Ima2", "property": "piezoelectric response", "method": {"name": "r²SCAN+rVV10, from the Berry phases and stresses of strained cells, the Born charges and the vibrations at Γ, at 0 K, with the response to a field in r²SCAN", "program": "dft", "known_error": "In our tests of r²SCAN on three crystals like wurtzite, d₃₃ was 2 to 20% from the measured one, and a soft crystal's coefficients, or those whose electrons' and atoms' parts largely cancel, can be much further off."}, "notes": ["The coefficients are the independent ones of one domain, in Voigt's notation, with x along a and y in the plane of a and b. e is for a held strain, and d for a free crystal. Both change sign in the inverted crystal.", "The remaining notes are on the crystal's structure and ground state.", "The ground state's two gaps alone don't show whether spin–orbit coupling has inverted the bands.", "Without spin–orbit coupling, a narrow gap in r²SCAN+rVV10 of a compound of Sb, Te, Hg or Tl can be too wide as well as too narrow.", "With spin–orbit coupling a gap in r²SCAN+rVV10 is usually too narrow, unless the bands are inverted, so it needn't be nearer the real one than the gap without."], "caution": "Some of these results are doubtful; see the notes after them.", "structure": {"cell": {"a": 8.139, "b": 4.108, "c": 13.119}, "sites": [["Y", "4b", 0.25, 0.0124, 0], ["Au", "4a", 0, 0, 0.1868], ["Te", "4a", 0, 0, 0.4119], ["Te", "4b", 0.25, 0.5642, 0.1835]], "relaxed_in": "r²SCAN+rVV10", "starting_structure": "a calculated one from the Alexandria database"}, "values": {"largest_longitudinal_e_C_per_m2": 0.25, "largest_longitudinal_d_pC_per_N": 2.7, "largest_shear_d_pC_per_N": 6.5, "size_of_hydrostatic_d_pC_per_N": 3.9, "largest_longitudinal_g_mV_m_per_N": 11.2, "largest_thickness_coupling_k2_percent": 0.4, "largest_shear_thickness_coupling_k2_percent": 0.3, "largest_clamped_film_e31f_C_per_m2": 0.45, "largest_harvesting_figure_GPa": 1.4, "e_C_per_m2": {"e15": -0.04, "e24": -0.01, "e31": -0.49, "e32": -0.07, "e33": -0.12}, "d_pC_per_N": {"d15": -1.9, "d24": -0.5, "d31": -5.0, "d32": 1.6, "d33": -0.5}, "elastic_constants_GPa": {"C11": 111, "C12": 45.1, "C13": 26.5, "C22": 107, "C23": 28.3, "C33": 64.0, "C44": 18.0, "C55": 21.9, "C66": 53.4}}, "ground_state": {"method": "r²SCAN+rVV10", "program": "dft", "energy_above_hull_meV_per_atom": 32, "magnetic_order": "none"}, "notes_on_the_results": {"notes": ["The longitudinal e is largest in size along (x, y, z) = (0.76, 0.00, 0.65), at −0.25 C/m². Of that, −0.18 comes from the electrons with the atoms held, and −0.07 from the atoms' shifts, to which the vibration at 151 cm⁻¹ (55% Y and 42% Te, by kinetic energy) gives −0.27.", "A plate's most nearly longitudinal thickness vibration has a coupling k² of up to 0.4%, with the plate's normal along (x, y, z) = (0.61, 0.00, 0.79). Along it, the static permittivity with the cell held is 23.6, and the stiffness against stretching is 74 GPa. A shear thickness vibration's k² is up to 0.3%, with the normal along (x, y, z) = (0.40, 0.00, 0.92). Its motion is along (x, y, z) = (0.87, 0.00, −0.50), with an e of 0.12 C/m² in size and a stiffness at zero field of 26.1 GPa. The static permittivity along that normal is 19.2.", "In a film that its substrate holds in the plane, the transverse coefficient e₃₁,f, which is the charge on its faces for a stretch in the plane, is up to 0.45 C/m² in size, with the film's normal along c. With that normal, e₃₁,f is −0.45 C/m² for a stretch along (x, y, z) = (1.00, 0.00, 0.00), against −0.02 for one across that. Of the −0.45, +0.27 comes from the electrons with the atoms held, and −0.72 from the atoms' shifts. The harvesting figure e₃₁,f²/ε is up to 1.4 GPa, with the normal along c, where the film's relative permittivity is 16.0.", "In size, the largest longitudinal d is 2.7 pC/N, along (x, y, z) = (0.80, 0.00, 0.60). The largest voltage coefficient g of a plate with electrodes on its faces, which is d over the free crystal's permittivity, both along its normal, is 11.2 mV m/N, along (x, y, z) = (0.70, 0.00, 0.71). The largest shear coefficient of any cut is 6.5 pC/N in size, with the field along c, and the shear in the plane normal to the field. The hydrostatic coefficient, which is the polarisation that an equal pressure on all sides gives, is 3.9 pC/N in size. For a field along the polar axis, in whichever sense gives the larger result, the least of the three principal strain coefficients is −1.6 pC/N.", "A run warned that its k-mesh is coarse for the Berry phase, since the states at two neighbouring points overlap by only 0.73. So e and the figures that follow from it may be off, by an amount that we haven't tested.", "Spin–orbit coupling more than halves the gap in r²SCAN+rVV10, so these values, which leave it out, may be far off."]}, "run_times": {"this_property": ["r²SCAN+rVV10 finite-difference Γ-point phonons with their ground state (8 atoms, 189 k-points): 54 s on 16 vCPUs (AMD EPYC).", "r²SCAN DFPT permittivity and Born charges with their ground state (8 atoms, 189 k-points, 1,125-point k-mesh for the density and further k-points of its own for the field's response): 2.0 min on 16 vCPUs (AMD EPYC).", "r²SCAN+rVV10 single point with Berry-phase polarisation, 7 runs (8 atoms, 11×11×11 k-mesh): 45 s to 1.9 min each on 16 vCPUs (Intel Xeon), summing to 9.9 min.", "Together these used 3.4 vCPU-hours."]}}